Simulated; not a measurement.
{"formula": "ScNi2In", "space_group": "Fm-3m", "property": "vacancy", "of": {"defect": "In vacancy", "ends_as": "Ni on In's site beside a vacancy of Ni", "charge": 0}, "method": {"name": "r²SCAN supercell, relaxed in a fixed cell", "program": "dft", "known_error": "In 25 pure metals the vacancy's energy was 0.3 eV from the measured one on average and up to 1.1 eV off; no alloy or metallic compound was checked, and of magnetic compounds only two oxides, whose O vacancies were 0.3 and 0.9 eV too high."}, "notes": ["It is in a supercell of 64 atoms that repeats every 10.8 Å.", "In the compound the chemical potential of In is at most its element's, and wherever it is lower, the vacancy costs less by as much."], "values": {"formation_energy_with_its_atom_put_in_its_element_eV": 1.72, "the_same_with_no_atom_moved_eV": 3.59, "element_as": "tetragonal In (space group I4/mmm)", "change_of_net_moment_muB": 0.0}, "structure": {"cell": {"a": 6.221}, "sites": [["Sc", "4a", 0, 0, 0], ["Ni", "8c", 0.25, 0.25, 0.25], ["In", "4b", 0.5, 0.5, 0.5]], "relaxed_in": "r²SCAN", "starting_structure": "a calculated one from the Materials Project"}, "ground_state": {"method": "r²SCAN", "program": "dft", "energy_above_hull_meV_per_atom": 7, "magnetic_order": "none"}, "notes_on_the_results": {"notes": ["Relaxing moves the nearest atoms: 8 Ni by between 2.68 Å inwards and 0.03 Å outwards; 6 Sc by 0.07 to 0.24 Å inwards. One Ni atom moves into the empty site and leaves its own, so the defect is an antisite beside a vacancy of Ni. The distances that shorten by 0.4 Å or more, to under 3.6 Å, are 3 Ni–Ni from 4.40 to 2.55 Å, 3 Ni–Sc from 5.16 to 3.04 Å and 1 Ni–Ni from 5.39 to 2.60 Å.", "A learned potential (PET-OMat) gave DFT its first guess. It also pushed the atoms around this vacancy to look for other minima, and the lowest that it reached in that way led DFT to the form that counts. Such a search can miss a still lower one. Also relaxed: the same site from the undistorted crystal, 1.79 eV higher (its largest move is Sc's 0.07 Å). That comparison is only on the relaxation's coarser k-points."]}, "run_times": {"this_property": ["The learned potential PET-OMat, relaxations of a supercell with a vacancy (63 atoms, 1 defect position): 32 s on 16 vCPUs (AMD EPYC).", "r²SCAN relaxation in a fixed cell, 3 runs (3×3×3 k-mesh, 4 steps): from 20 s to 53 s (both of those: 63 atoms) on 16 vCPUs (AMD EPYC), summing to 2.1 min.", "r²SCAN single point, 6 runs (63 atoms): from 14 s (3×3×3 k-mesh) to 2.6 min (6×6×6 k-mesh) on 16 vCPUs (AMD EPYC), summing to 7.1 min.", "r²SCAN single point, 2 runs (4 atoms): 4 s (432 k-points) and 8 s (3,456 k-points) on 4 vCPUs (AMD EPYC).", "Together these used 2.6 vCPU-hours.", "Its runs, timed or not, include those on the perfect crystal, but not any shared ones behind its element's energy."]}}